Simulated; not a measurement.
{"formula": "Ag2ZnAlS4", "space_group": "I-4", "property": "relaxed structure and formation energy", "method": {"name": "r²SCAN", "program": "dft", "known_error": "On compounds other than oxides and halides in our tests, it missed measured formation enthalpies by 0.06 eV per atom and volumes by 1.6% on average. Its competing phases and elements may have used any of our builds. Put on one zero, their energies agreed within 0.13 meV per atom in nine of ten, but about one magnetic run in fifty ended in another state."}, "notes": ["A learned potential took the relaxation's first steps, and DFT finished it. No distortion of lower symmetry was looked for, except any that an order of spins or orbitals brings, so the crystal may be unstable against one.", "The hull is built from a list of measured and predicted phases of these elements, in the same method. Most of those were relaxed by a learned potential and then loosely by DFT, which in a few left the potential's cell as it was.", "In our tests the cohesive energies of 22 transition metals missed by 0.4 eV per atom on average, and a compound carries its elements' errors in proportion.", "The states at the Fermi level are averaged over about 0.1 eV.", "A label such as Ag1 counts that element's sites, in the structure's order.", "Our list of phases has no other structure of this formula, so none was compared.", "This is the lowest state found from eight collinear starts."], "structure": {"cell": {"a": 5.698, "c": 10.436}, "sites": [["Ag", "2a", 0, 0, 0], ["Ag", "2c", 0, 0.5, 0.25], ["Zn", "2b", 0, 0, 0.5], ["Al", "2d", 0, 0.5, 0.75], ["S", "8g", 0.2165, 0.2556, 0.6275]], "relaxed_in": "r²SCAN", "before_relaxation": {"source": "a calculated one from the Alexandria database", "space_group": "I-4", "cell": {"a": 5.718, "c": 10.63}, "sites": [["Ag", "2a", 0, 0, 0], ["Ag", "2c", 0, 0.5, 0.25], ["Zn", "2b", 0, 0, 0.5], ["Al", "2d", 0, 0.5, 0.75], ["S", "8g", 0.2172, 0.2564, 0.6278]]}}, "values": {"formation_energy_eV_per_atom": -0.651, "energy_above_hull_meV_per_atom": 76, "cohesive_energy_eV_per_atom": 3.48, "band_gap_eV": 0.0, "states_at_fermi_level_per_eV_per_atom": 0.79, "unenhanced_sommerfeld_coefficient_mJ_per_K2_per_mol_of_atoms": 1.85, "density_g_per_cm3": 4.28, "volume_Å3_per_atom": 21.18, "magnetic_order": "none", "dimensions_of_bonding": 3, "is_polar": false, "nearest_neighbours_Å": {"Al–S": 2.26, "Zn–S": 2.33, "Ag–S": 2.51}, "neighbours": {"Ag1": "4 S at 2.51 Å [AgS₄ tetrahedron, angles 106 to 116°]", "Ag2": "4 S at 2.52 Å [AgS₄ tetrahedron, angles 105 to 119°]", "Zn": "4 S at 2.33 Å [ZnS₄ tetrahedron]", "Al": "4 S at 2.26 Å [AlS₄ tetrahedron]", "S": "1 Al at 2.26 Å, 1 Zn at 2.33 Å and 2 Ag at 2.51 and 2.52 Å"}, "shortest_distances_of_other_pairs_Å": {"Ag–Ag": 3.86, "Ag–Zn": 3.86, "Ag–Al": 3.86, "Zn–Al": 3.86}, "lowest_mixture_of_other_formulas": [{"formula": "AgAlS2", "space_group": "I-42d", "share_of_atoms": 0.5, "formation_energy_eV_per_atom": -0.913, "structure_is_from": "the Materials Project"}, {"formula": "ZnS", "space_group": "F-43m", "share_of_atoms": 0.25, "formation_energy_eV_per_atom": -0.982, "structure_is_from": "the Materials Project"}, {"formula": "AgS2", "space_group": "Pa-3", "share_of_atoms": 0.125, "formation_energy_eV_per_atom": -0.08, "structure_is_by_analogy": true}, {"formula": "Ag2S", "space_group": "Cmcm", "share_of_atoms": 0.125, "formation_energy_eV_per_atom": -0.125, "structure_is_from": "the Materials Project"}], "energy_above_that_mixture_meV_per_atom": 76}, "notes_on_the_results": {"notes": ["Through its 4 S, each Ag shares corners with 4 Ag (Ag–S–Ag 100°), 4 Zn and 4 Al. Through its 4 S, Zn shares corners with 8 Ag and 4 Al. Through its 4 S, Al shares corners with 8 Ag and 4 Zn.", "The formation energy is relative to fcc Ag, hcp Zn, fcc Al and orthorhombic S₈."]}, "run_times": {"relaxation_and_ground_state": ["The learned potential PET-MAD, first guess at the structure, which DFT may not use (8 atoms): 19 s on 4 vCPUs (Intel Xeon).", "r²SCAN single point, 8 runs (8 atoms): from 17 s (6×6×6 k-mesh, light settings) to 35 s (6×6×6 k-mesh, spin-polarised, light settings) on 4 vCPUs (Intel Xeon), summing to 3.1 min.", "r²SCAN single point, 8 runs (spin-polarised): from 11 s (16 atoms, 100 k-points, light settings) to 32 s (8 atoms, 576 k-points) on 16 vCPUs, summing to 2.5 min.", "r²SCAN relaxation (8 atoms, 245 k-points, 5 steps): 6 s on 16 vCPUs (AMD EPYC).", "r²SCAN single point with band energies (8 atoms, 245 k-points, bands at 242 k-points): 11 s on 16 vCPUs (AMD EPYC).", "Together these used 58 vCPU-minutes."]}}